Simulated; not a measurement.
{"material": "amorphous B₆₇H₂₇C₆ at 2.210 g/cm³", "family": "covalent amorphous films", "design": {"base": "B", "second": "H", "second_percent": 27, "third": "C", "third_percent": 6, "fourth": null, "fourth_percent": 0, "packing": 102}, "nominal_atomic_percent": {"B": 67.0, "C": 6.0, "H": 27.0}, "method": "Learned potentials (NEPs) cooled 6 melts of about 123 atoms (starting temperature 2100 to 2400 K) at 81 to 330 K/ps, at the design's density. Of several coolings of each, the amorphous one of lowest energy was annealed by the learned potential PET-MAD. The amorphous ones were 6 from NEP89. r²SCAN+rVV10 then relaxed each glass's atoms at 0 K. Springs hindered gas molecules from forming while it was hot, and where there is Si they also hinder any O from bonding to C or H. The density is an input. So fast a quench leaves far more dangling bonds than a real film has, and the composition may really crystallise or unmix. VASP then calculated the cells in r²SCAN+rVV10 at one k-point, without spin. A cell counts as relaxed if no force is over 0.15 eV/Å. A learned potential proposes how the ions follow a strain or a field, and directions in which it slides are pinned. That can leave one cell's modulus a fifth too high. The moduli are Voigt's averages, an upper bound. Neighbours are counted within 0.4 Å of the sum of their covalent radii but not across four-membered rings, and their means are over the atoms other than hydrogen. The mean bond length averages each kind of bond's median, and leaves out bonds to hydrogen. The formation energy is from the elements' crystals and molecules, whose runs had their own cutoff and k-meshes, with no correction. The electrons' responses are plain r²SCAN's. The spectrum is of independent electrons on a finer mesh, with the empty bands raised by HSE06's shift. The index is at 633 nm, from ε∞ in a finite field, with that spectrum's dispersion. A defect's absorption can pull a cell's index below √ε∞.", "check_against_measurements": {"summary": "Against measurements on deposited films, at their measured densities, this method's mean error, and its root-mean-square error in a change, were: Young's modulus 15% high and 31% (9 cases, and 4 with no value); index 31% high and 76% (10 cases, and 7 with no value); dielectric constant κ 4% low and 23% (13 cases, and 1 with no value). Over amorphous materials of all sorts, they were 1% high and 2% for 50 bond lengths, and 1% high and 13% for 53 coordination numbers. The index did no better than predicting no change. No formation energy or thermal conductivity was compared.", "properties": {"Young's modulus": {"bar": "missed, with an error in a change of 31%, against a bar of 22% and 143% for predicting no change", "least_change_taken_as_resolved": "37%"}, "dielectric constant κ": {"bar": "missed, with an error in a change of 23%, against a bar of 15% and 40% for predicting no change", "least_change_taken_as_resolved": "27%"}, "mean bond length": {"bar": "missed, with an error in a change of 2.7% among films, against a bar of 2% and 22% for predicting no change", "least_change_taken_as_resolved": "4%"}, "mean coordination number": {"bar": "missed, with an error in a change of 13% (15% among films), against a bar of 10% and 69% for predicting no change", "least_change_taken_as_resolved": "17%"}}, "failed": {"refractive index": "an error in a change of 76%, against a bar of 3.5% and 18% for predicting no change"}}, "density_g_per_cm3": {"mean": 2.21, "standard_error": 0.0, "cells": 6}, "youngs_modulus_gpa": {"mean": 286.612, "standard_error": 5.268, "cells": 6}, "mean_coordination": {"mean": 5.907, "standard_error": 0.055, "cells": 6}, "mean_bond_length_angstrom": {"mean": 1.743, "standard_error": 0.004, "cells": 6}, "formation_energy_ev_per_atom": {"mean": 0.196, "standard_error": 0.006, "cells": 6}, "pressure_gpa": {"mean": 15.767, "standard_error": 0.964, "cells": 6}, "reuss_lower_bound_on_youngs_modulus_gpa": 274.459, "neighbours": {"B": {"B": {"number": 5.428, "median_distance_angstrom": 1.758}, "C": {"number": 0.229, "median_distance_angstrom": 1.58}, "H": {"number": 0.404, "median_distance_angstrom": 1.253}}, "C": {"B": {"number": 2.568, "median_distance_angstrom": 1.58}, "C": {"number": 0.364, "median_distance_angstrom": 1.497}, "H": {"number": 1.25, "median_distance_angstrom": 1.085}}, "H": {"B": {"number": 1.0, "median_distance_angstrom": 1.253}, "C": {"number": 0.276, "median_distance_angstrom": 1.085}}}, "notes_on_the_results": {"remarks": ["Cell 1 gave no response to a field. Its ε∞ was very uneven or far too large, as a level in the gap can make it, and is left out.", "Cell 2 gave no response to a field. Its ε∞ was very uneven or far too large, as a level in the gap can make it, and is left out.", "Cell 3 gave no response to a field. Its ε∞ was very uneven or far too large, as a level in the gap can make it, and is left out.", "Cell 4 gave no response to a field. Its ε∞ was very uneven or far too large, as a level in the gap can make it, and is left out.", "HSE06's highest filled and lowest empty levels at Γ, which may be a defect's, lie 0.76, 0.93, 1.04, 0.87 eV apart in the cells. It puts the six levels on each side of the gap 0.56 eV further apart, on average, than r²SCAN does."]}, "run_times": ["melt and quenches on learned NEPs in LAMMPS, and an anneal on PET-MAD-S 1.6, 6 runs (121 to 126 atoms): 6,567 to 9,365 s each on 4 vCPUs (AMD EPYC).", "r²SCAN+rVV10 relaxation in VASP, 6 runs (121 to 126 atoms): 470 to 808 s each on 16 vCPUs (AMD EPYC, Intel Xeon).", "r²SCAN response to a field in VASP, 4 runs (121 to 124 atoms): 704 to 1,126 s each on 16 vCPUs (AMD EPYC, Intel Xeon).", "r²SCAN+rVV10 force constants in VASP, 4 runs (121 to 124 atoms): 552 to 822 s each on 16 vCPUs (AMD EPYC).", "r²SCAN+rVV10 elastic constants in VASP, 6 runs (121 to 126 atoms): 513 to 1,199 s each on 16 vCPUs (AMD EPYC, Intel Xeon).", "HSE06 levels in VASP, 4 runs (121 to 124 atoms): 38 to 62 s each on 16 vCPUs (AMD EPYC, Intel Xeon).", "r²SCAN optical spectrum in VASP, 4 runs (121 to 124 atoms): 198 to 285 s each on 16 vCPUs (AMD EPYC, Intel Xeon)."]}